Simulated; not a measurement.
{"formula": "PaSiO4F", "space_group": "C2/m", "property": "spin–orbit splittings at the band edges", "method": {"name": "r²SCAN with spin–orbit coupling", "program": "dft", "known_error": "In our tests on 11 semiconductors with no atom heavier than tellurium, r²SCAN's split-off energies were typically 5% under the measured ones (in Carrier and Wei, arXiv:cond-mat/0403409), while its gaps are usually too narrow, and its spin splittings have had only one test against measurement (Sakano et al., arXiv:1205.3005)."}, "notes": ["The bands, and so the gap, were made self-consistent with spin–orbit coupling, with no atom moved.", "The crystal has an inversion, which with time reversal keeps every level twofold, so no band's spins are split.", "Coordinates of k are in the reciprocal axes of the conventional cell.", "The remaining notes are on the crystal's structure and ground state.", "Few compounds of Pa have been made, so a missing competing phase is likelier than usual.", "Where empty 5f levels set the gap, that in r²SCAN can be far narrower than a hybrid functional's, and we haven't tested it against measurement.", "With spin–orbit coupling a gap in r²SCAN is usually too narrow, so it needn't be nearer the real one than the gap without."], "values": {"r²SCAN_gap_without_the_coupling_eV": 3.18, "r²SCAN_gap_with_the_coupling_eV": 3.02, "valence_top_at": "Γ", "conduction_bottom_at": "zone-boundary point k = (1, 0, −0.5)", "valence_spin_splitting_meV": 0, "valence_spin_splitting_coefficient_α_eV_Å": 0, "conduction_spin_splitting_meV": 0, "conduction_spin_splitting_coefficient_α_eV_Å": 0}, "structure": {"cell": {"a": 9.126, "b": 6.883, "c": 6.605, "beta": 107.45}, "sites": [["Pa", "4i", 0.2261, 0, 0.1407], ["Si", "4i", 0.3491, 0, 0.7194], ["O", "4i", 0.2571, 0, 0.4704], ["O", "4i", 0.4674, 0, 0.2406], ["O", "8j", 0.2, 0.3174, 0.1545], ["F", "4i", 0.0208, 0, 0.8281]], "relaxed_in": "r²SCAN", "starting_structure": "a calculated one from the Alexandria database"}, "ground_state": {"method": "r²SCAN", "program": "dft", "energy_above_hull_meV_per_atom": 19, "magnetic_order": "none"}, "notes_on_the_results": {"notes": ["Without the coupling, neither edge is a threefold level that lies clear of the other bands, so no split-off energy is given."]}, "run_times": {"this_property": ["r²SCAN+SOC single point with band energies (14 atoms, 48 k-points, with a search for the band edges over many further k-points): 23 s on 16 vCPUs (Intel Xeon)."]}}